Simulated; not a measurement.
{"material": "amorphous SiO₂/largely crystalline HfO₂ with an oxide layer of 50% Mg and 50% W, at 3.6×10¹⁴ cations/cm²", "family": "thinner and thicker dipole layers between amorphous silica and largely crystalline hafnia", "design": {"dopant": "Mg", "codopant": "W", "share": 50, "cations": 4}, "added_cations_1e14_per_cm2": {"Mg": 1.81, "W": 1.81}, "method": "Learned potentials made this structure. NEP89 quenched the two films, and PET-MAD relaxed them, and then, with every mass set to 25 u, melted the middle of the stack at 5000 K, held it at 3200 K for 4.5 ps, cooled it to 1400 K in 9 ps and then to 100 K, and relaxed it. r²SCAN at 500 eV (PAW, Γ point, dipole correction) then relaxed it for up to 12 steps, towards 0.12 eV/Å. Atoms tagged 0 stayed where the potentials put them, and those tagged 2 moved as one body. The undoped stacks' and crystalline oxides' values were calculated beforehand in the DFT code, with the same PAW files. A threshold shift is the vacuum step of a blank, which is the same stack with a layer of HfO₂, less this stack's. The blank's layer has as many cations as this one. What HSE06 adds to the blank is taken from a blank with eight. No cell was tested for whether bonds still join the silica to the hafnia.", "check_against_measurements": "At this dose the method failed its check. With La, Al and Y, mean shifts from the blank were 0.165 V off, where predicting no shift gives 0.166, though the three came out in the measured order. From the stack with no layer, which wasn't the check's zero, they were 0.05 V off. The measured values were interpolated or scaled from other doses, and the other elements and quantities are unchecked at this one. Measured with Mg alone, in other stacks: −0.2 V (Ritzenthaler et al., ICICDT 2015) and −0.5 V (Sato et al., VLSI Symposium 2008), both at unknown doses. No measured shift was compared for W.", "limits": "There is no silicon channel, gate metal or fixed charge, and the layer was put at the interface by hand. The potentials have no explicit long-range electrostatics. PET-MAD's energies favour large dipoles more than r²SCAN's do, so it probably exaggerates differences between layers. The slab's free faces can set its gap. The melt's height is fixed by an assumed volume for each oxide, which the added thickness mostly repeats.", "note": "This is one small glass. Its step scatters from glass to glass by 0.6 to 1.2 V, depending on the layer, so only the mean of many is a prediction. A state's shares are as the DFT code divides it among the atoms, and another division would give other shares.", "zero_of_the_shifts": "The blank only adds HfO₂ to HfO₂, which should shift nothing, yet its vacuum step lies 0.21 ± 0.05 V from that of the stack with no layer, for an unknown cause. So the zero of these shifts is unsure by about that much, and those from the blank were mostly more negative than the measured ones.", "threshold_shift_of_all_cells_V": {"mean": -0.209, "standard_error": 0.069, "cells": 128, "mean_from_the_stack_with_no_layer": 0.004}, "r2SCAN": {"vacuum_step_hafnia_less_silica_eV": -0.256, "slab_gap_eV": 2.865, "highest_filled_state_shares": {"O": 0.95, "Si": 0.0, "Hf": 0.04, "Mg": 0.0, "W": 0.0}, "lowest_empty_state_shares": {"O": 0.42, "Si": 0.01, "Hf": 0.05, "Mg": 0.0, "W": 0.52}, "threshold_shift_V": -0.07, "largest_force_left_eV_per_angstrom": 1.015, "dopants": {"Mg": {"effective_coordination_number": 4.18, "oxygen_bond_angstrom": 2.059, "share_of_its_oxygens_on_Si": 0.44, "share_of_its_oxygens_on_Hf": 1.0}, "W": {"effective_coordination_number": 4.21, "oxygen_bond_angstrom": 1.801, "share_of_its_oxygens_on_Si": 0.22, "share_of_its_oxygens_on_Hf": 0.78}}, "Si_O_Si_bridges": 43, "oxygens_on_one_Si": 10, "O_O_bonds": 0}, "structure_from_the_learned_potentials": {"cell_angstrom": [10.5, 10.5, 28.0], "elements": "O Si O O O O Si O O O Si O O O Si O O Si O Si O Si O O O Si O Si Si O Si Si O O O O Si O O O O O Si O O O O O Si Si Si Si O O O O O O O O Si O O Si Si Si O O Si O Si O Hf O O O Hf Hf Hf O O O Hf Hf O O O Hf Hf O O Hf O O O O Hf O O Hf Hf Hf O O O O O O Hf O Hf O O O O O Hf O Hf Hf O Hf O Hf O O O O O O Hf O Hf O O O O O Hf Hf O O O O Mg O O O O O O W O W Mg O", "tags": "101011110110010110111010100010111101110000100001001010100100000101101100222222211122122112121111122112221122211121212121212121212211221212111211111111111111", "positions_angstrom": [[8.139, 0.085, 13.685], [9.276, 6.598, 8.753], [1.454, 9.932, 10.253], [2.996, 5.014, 5.036], [6.732, 2.638, 10.851], [0.346, 7.875, 11.678], [9.458, 4.348, 12.757], [10.072, 10.344, 11.984], [1.563, 6.036, 6.767], [8.916, 6.458, 10.333], [0.863, 9.432, 11.678], [9.256, 2.443, 7.32], [2.486, 1.594, 8.76], [1.19, 7.003, 18.409], [8.118, 1.306, 7.209], [9.316, 2.146, 10.078], [3.675, 3.534, 11.109], [5.619, 5.34, 8.307], [3.578, 0.887, 10.95], [2.731, 0.284, 9.715], [8.015, 3.609, 12.836], [3.418, 9.474, 7.29], [2.736, 1.885, 13.116], [8.483, 7.932, 8.234], [0.45, 1.111, 17.296], [4.455, 5.193, 5.739], [5.246, 6.572, 5.376], [1.819, 4.564, 6.103], [8.517, 9.999, 12.214], [4.248, 5.209, 7.396], [2.203, 0.452, 13.876], [0.156, 3.064, 10.174], [10.15, 3.933, 14.164], [9.275, 5.999, 12.882], [0.328, 7.123, 8.699], [3.425, 5.96, 11.821], [6.603, 6.092, 17.026], [1.369, 2.31, 10.932], [0.644, 3.569, 8.607], [4.739, 2.2, 7.453], [10.146, 8.079, 6.325], [4.772, 8.794, 6.714], [9.352, 7.175, 11.736], [6.522, 4.073, 7.788], [7.016, 1.912, 6.175], [3.622, 9.763, 8.892], [6.17, 6.789, 7.834], [7.694, 0.242, 11.046], [5.922, 2.996, 6.697], [5.887, 7.631, 6.461], [7.769, 1.6, 10.153], [8.675, 8.676, 6.809], [3.521, 0.209, 14.823], [8.685, 10.321, 6.858], [10.24, 4.166, 11.33], [0.257, 4.085, 6.0], [2.465, 3.141, 6.624], [1.987, 9.706, 12.828], [2.119, 8.528, 7.143], [7.323, 1.287, 8.624], [10.026, 3.853, 7.454], [3.101, 0.407, 6.557], [5.366, 3.873, 5.437], [4.522, 4.896, 11.174], [0.922, 7.451, 7.206], [6.497, 3.311, 12.338], [5.815, 4.793, 12.113], [9.201, 5.213, 7.854], [2.873, 2.215, 11.535], [5.1, 5.423, 9.798], [3.167, 1.871, 7.305], [7.318, 8.254, 5.971], [9.716, 2.496, 21.435], [8.361, 9.5, 22.895], [3.11, 5.996, 22.905], [8.36, 5.996, 22.896], [9.728, 5.995, 21.428], [7.059, 4.243, 22.534], [9.728, 9.497, 21.426], [8.353, 9.933, 16.48], [1.852, 3.281, 18.745], [5.525, 7.12, 16.43], [1.814, 7.746, 22.535], [7.066, 7.746, 22.526], [7.675, 6.955, 17.874], [8.302, 0.76, 20.945], [5.911, 2.498, 22.963], [7.105, 3.127, 16.782], [5.103, 0.714, 18.491], [3.052, 4.238, 20.954], [4.121, 7.48, 14.115], [1.806, 0.748, 22.542], [4.971, 2.969, 16.692], [4.517, 9.438, 19.283], [3.94, 6.073, 19.314], [3.304, 0.915, 17.76], [4.188, 2.385, 14.963], [0.658, 2.496, 22.964], [5.581, 4.244, 21.15], [0.405, 2.427, 15.607], [10.382, 4.088, 18.648], [4.476, 5.996, 21.432], [0.332, 4.244, 21.152], [5.92, 6.001, 22.955], [7.054, 1.482, 18.155], [9.702, 5.864, 19.357], [3.065, 7.748, 20.95], [5.58, 0.75, 21.15], [4.464, 2.498, 21.441], [2.337, 2.743, 15.567], [1.739, 1.062, 18.866], [1.646, 6.239, 14.362], [5.922, 9.495, 22.956], [5.945, 4.9, 17.984], [5.591, 7.748, 21.138], [6.446, 1.58, 15.312], [7.059, 0.749, 22.534], [4.692, 2.573, 19.355], [4.476, 9.498, 21.434], [4.556, 8.716, 15.786], [3.102, 2.499, 22.923], [1.536, 6.399, 16.543], [8.303, 4.237, 20.946], [3.721, 4.252, 18.448], [0.669, 6.0, 22.959], [2.892, 8.05, 16.736], [3.11, 9.499, 22.906], [5.642, 10.11, 16.749], [0.332, 0.75, 21.151], [3.051, 0.76, 20.956], [2.898, 8.058, 18.899], [7.379, 5.107, 15.901], [1.808, 4.243, 22.541], [8.353, 2.498, 22.914], [0.764, 0.827, 14.475], [0.343, 7.747, 21.142], [8.855, 2.141, 16.258], [8.316, 7.748, 20.941], [9.008, 0.804, 18.061], [9.505, 7.576, 18.274], [9.413, 9.514, 18.973], [0.668, 9.494, 22.958], [6.166, 9.142, 14.487], [9.943, 2.212, 19.339], [9.32, 5.383, 15.497], [8.326, 8.38, 12.131], [5.468, 2.541, 13.279], [2.977, 5.164, 16.879], [0.236, 4.49, 16.713], [8.372, 3.884, 18.166], [10.027, 7.042, 16.386], [7.136, 10.423, 15.266], [3.956, 4.546, 14.279], [3.263, 6.023, 13.665], [7.047, 4.403, 19.494], [1.722, 9.596, 19.16]]}, "structure_after_r2SCAN": {"cell_angstrom": [10.5, 10.5, 28.0], "elements": "O Si O O O O Si O O O Si O O O Si O O Si O Si O Si O O O Si O Si Si O Si Si O O O O Si O O O O O Si O O O O O Si Si Si Si O O O O O O O O Si O O Si Si Si O O Si O Si O Hf O O O Hf Hf Hf O O O Hf Hf O O O Hf Hf O O Hf O O O O Hf O O Hf Hf Hf O O O O O O Hf O Hf O O O O O Hf O Hf Hf O Hf O Hf O O O O O O Hf O Hf O O O O O Hf Hf O O O O Mg O O O O O O W O W Mg O", "tags": "101011110110010110111010100010111101110000100001001010100100000101101100222222211122122112121111122112221122211121212121212121212211221212111211111111111111", "positions_angstrom": [[8.472, 0.224, 13.699], [9.276, 6.598, 8.753], [1.558, 9.943, 10.285], [2.996, 5.014, 5.036], [6.812, 2.679, 10.86], [0.431, 7.929, 11.688], [9.543, 4.436, 12.755], [10.178, 10.424, 11.895], [1.563, 6.036, 6.767], [8.949, 6.52, 10.344], [0.957, 9.485, 11.709], [9.256, 2.443, 7.32], [2.486, 1.594, 8.76], [1.384, 7.606, 18.35], [8.118, 1.306, 7.209], [9.352, 2.164, 10.061], [3.707, 3.653, 11.109], [5.619, 5.34, 8.307], [3.648, 0.991, 10.922], [2.793, 0.318, 9.732], [8.124, 3.66, 12.86], [3.418, 9.474, 7.29], [2.809, 2.023, 13.083], [8.483, 7.932, 8.234], [0.731, 1.525, 17.325], [4.455, 5.193, 5.739], [5.246, 6.572, 5.376], [1.819, 4.564, 6.103], [8.642, 10.085, 12.226], [4.248, 5.209, 7.396], [2.3, 0.62, 13.866], [0.176, 3.097, 10.179], [10.328, 4.1, 14.122], [9.354, 6.087, 12.879], [0.328, 7.123, 8.699], [3.617, 6.098, 11.896], [6.834, 6.492, 16.917], [1.411, 2.368, 10.92], [0.644, 3.569, 8.607], [4.739, 2.2, 7.453], [10.146, 8.079, 6.325], [4.772, 8.794, 6.714], [9.424, 7.259, 11.732], [6.522, 4.073, 7.788], [7.016, 1.912, 6.175], [3.622, 9.763, 8.892], [6.17, 6.789, 7.834], [7.754, 0.283, 11.073], [5.922, 2.996, 6.697], [5.887, 7.631, 6.461], [7.81, 1.616, 10.154], [8.675, 8.676, 6.809], [3.643, 0.426, 14.793], [8.685, 10.321, 6.858], [10.27, 4.229, 11.298], [0.257, 4.085, 6.0], [2.465, 3.141, 6.624], [2.046, 9.826, 12.882], [2.119, 8.528, 7.143], [7.323, 1.287, 8.624], [10.026, 3.853, 7.454], [3.101, 0.407, 6.557], [5.366, 3.873, 5.437], [4.613, 4.973, 11.212], [0.922, 7.451, 7.206], [6.61, 3.35, 12.353], [5.939, 4.826, 12.092], [9.201, 5.213, 7.854], [2.924, 2.316, 11.506], [5.142, 5.463, 9.801], [3.167, 1.871, 7.305], [7.318, 8.254, 5.971], [10.012, 3.089, 21.37], [8.657, 10.093, 22.831], [3.406, 6.589, 22.841], [8.656, 6.588, 22.832], [10.024, 6.588, 21.364], [7.355, 4.836, 22.47], [10.024, 10.09, 21.362], [8.611, 10.308, 16.559], [2.109, 3.819, 18.73], [5.839, 7.604, 16.366], [2.11, 8.338, 22.471], [7.362, 8.339, 22.462], [7.866, 7.231, 17.955], [8.598, 1.353, 20.881], [6.207, 3.091, 22.899], [7.406, 3.545, 16.79], [5.334, 1.331, 18.332], [3.348, 4.831, 20.89], [4.384, 7.744, 14.116], [2.102, 1.341, 22.478], [5.36, 3.016, 16.616], [4.769, 10.037, 19.184], [4.277, 6.702, 19.272], [3.505, 1.396, 17.615], [4.329, 2.575, 15.006], [0.954, 3.089, 22.9], [5.877, 4.836, 21.086], [0.635, 2.73, 15.596], [10.656, 4.627, 18.565], [4.772, 6.589, 21.368], [0.628, 4.836, 21.088], [6.216, 6.594, 22.89], [7.342, 1.954, 18.156], [9.911, 6.409, 19.283], [3.361, 8.341, 20.886], [5.876, 1.343, 21.086], [4.76, 3.09, 21.377], [2.55, 3.133, 15.504], [2.046, 1.629, 18.849], [1.91, 6.48, 14.382], [6.218, 10.088, 22.892], [6.169, 5.279, 17.856], [5.887, 8.341, 21.074], [7.095, 1.992, 15.21], [7.355, 1.342, 22.469], [4.84, 3.093, 19.279], [4.772, 10.091, 21.37], [4.815, 9.158, 15.68], [3.398, 3.092, 22.859], [1.784, 6.898, 16.531], [8.599, 4.83, 20.882], [3.959, 4.864, 18.582], [0.965, 6.592, 22.895], [3.162, 8.516, 16.689], [3.406, 10.092, 22.842], [5.883, 10.617, 16.605], [0.628, 1.343, 21.087], [3.347, 1.353, 20.891], [3.154, 8.677, 18.852], [7.651, 5.547, 15.814], [2.104, 4.836, 22.477], [8.649, 3.091, 22.85], [0.923, 1.055, 14.549], [0.639, 8.34, 21.078], [9.212, 2.63, 16.382], [8.612, 8.341, 20.877], [9.292, 1.306, 18.144], [9.747, 8.111, 18.188], [9.712, 10.003, 18.991], [0.964, 10.086, 22.893], [6.341, 9.607, 14.392], [10.231, 2.768, 19.286], [9.599, 5.805, 15.41], [8.425, 8.468, 12.151], [5.566, 2.597, 13.298], [3.216, 5.669, 16.943], [0.528, 5.005, 16.641], [8.683, 4.429, 18.089], [10.231, 7.524, 16.321], [7.445, 10.786, 15.275], [4.303, 4.815, 14.391], [3.551, 6.251, 13.744], [7.706, 5.625, 19.258], [1.989, 10.169, 19.196]]}, "run_times": ["melt and quench of 2 cells with the learned potential PET-MAD, 64 runs (156 atoms): 2,168 to 6,032 s each on 4 vCPUs (AMD EPYC, Intel Xeon).", "r²SCAN relaxation, 128 runs (156 atoms): 76 to 901 s each on 16 vCPUs (AMD EPYC, Intel Xeon).", "HSE06 single point, 4 runs (156 atoms): 387 to 695 s each on 16 vCPUs (AMD EPYC)."]}